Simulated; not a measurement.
{"material": "amorphous SiO₂/largely crystalline HfO₂ with an oxide layer of 75% Lu and 25% Gd", "family": "dipole layers between amorphous silica and largely crystalline hafnia", "design": {"dopant": "Lu", "codopant": "Gd", "share": 25}, "added_cations_1e14_per_cm2": {"Gd": 1.81, "Lu": 5.44}, "method": "Learned potentials made this structure. NEP89 quenched the two films, and PET-MAD relaxed them, and then, with every mass set to 25 u, melted the middle of the stack at 5000 K, held it at 3200 K for 4.5 ps, cooled it to 1400 K in 9 ps and then to 100 K, and relaxed it. r²SCAN in VASP at 420 eV (PAW, Γ point, dipole correction) then relaxed it for up to 12 steps, towards 0.12 eV/Å. Atoms tagged 0 stayed where the potentials put them, and those tagged 2 moved as one body. A threshold shift is the vacuum step of a blank, which is the same stack with a layer of HfO₂, less this stack's. The learned potential is poor for open 4f shells, so it melted Y in place of Gd, and only the DFT relaxation tells the two apart. There Gd is trivalent, with its 4f electrons held in the core, so their levels are left out of the gap. Our DFT code has no PAW file of Eu, Gd or Yb with 4f in the core, so VASP calculated these cells. The undoped ones are our DFT code's.", "check_against_measurements": "This method missed its check: for six elements, differences between mean shifts were 0.32 V off, where 0.25 was allowed and predicting no change gives 0.44. That supports a large change's direction, and not its size. The other quantities are unchecked. Measured with Gd alone, in other stacks: about −0.35 V from a cap of unknown dose, though +0.11 V without the gate's silicon overlayer (Caraveo-Frescas et al., Applied Physics Letters, 2012). No measured shift was compared for Lu.", "limits": "There is no silicon channel, gate metal or fixed charge, and the layer was put at the interface by hand. The potentials have no explicit long-range electrostatics. PET-MAD's energies favour large dipoles more than r²SCAN's do, so it probably exaggerates differences between layers. The slab's free faces can set its gap. The melt's height is fixed by an assumed volume for each oxide, which the added thickness mostly repeats.", "note": "This is one small glass. Its step scatters from glass to glass by 0.6 to 1.2 V, depending on the layer, so only the mean of many is a prediction. A state's shares are of its weight inside VASP's PAW spheres, and another division would give other shares.", "zero_of_the_shifts": "The blank only adds HfO₂ to HfO₂, which should shift nothing, yet its vacuum step lies 0.26 ± 0.05 V from that of the stack with no layer, for an unknown cause. So the zero of these shifts is unsure by about that much, and those from the blank were mostly more negative than the measured ones.", "threshold_shift_of_all_cells_V": {"mean": -0.373, "standard_error": 0.072, "cells": 128, "mean_from_the_stack_with_no_layer": -0.108}, "r2SCAN": {"vacuum_step_hafnia_less_silica_eV": 0.824, "slab_gap_eV": 3.0, "highest_filled_state_shares": {"Si": 0.0, "O": 0.95, "Hf": 0.05, "Gd": 0.0, "Lu": 0.0}, "lowest_empty_state_shares": {"Si": 0.35, "O": 0.6, "Hf": 0.0, "Gd": 0.0, "Lu": 0.05}, "threshold_shift_V": -1.675, "largest_force_left_eV_per_angstrom": 0.213, "dopants": {"Gd": {"effective_coordination_number": 4.9, "oxygen_bond_angstrom": 2.285, "share_of_its_oxygens_on_Si": 0.3, "share_of_its_oxygens_on_Hf": 0.6}, "Lu": {"effective_coordination_number": 5.01, "oxygen_bond_angstrom": 2.185, "share_of_its_oxygens_on_Si": 0.54, "share_of_its_oxygens_on_Hf": 0.5}}, "Si_O_Si_bridges": 39, "oxygens_on_one_Si": 17, "O_O_bonds": 0}, "structure_from_the_learned_potentials": {"cell_angstrom": [10.5, 10.5, 29.0], "elements": "Si O Si O O O O O O Si O O O O Si Si O Si O Si O O O O Si O Si Si O O Si O O Si Si Si O O O Si O Si O O O Si Si Si Si O O O O O O O O O O O Si Si O O Si O O Si O O O O O O O Hf Hf O O Hf O O O Hf O O Hf O Hf O O Hf O Hf O O Hf Hf O O Hf O O Hf O O O O Hf Hf Hf O O O O O Hf O Hf O O O O O O O O Hf Hf O O O Hf Hf Hf O O O O O O Hf Hf O Gd O Lu Gd O O O O Lu O Lu Lu Lu O Lu O O O O O", "tags": "00010100001101010001111001111001111101100101001000011001000111011110001111212111112121212121211111221211212122221112212222211211122122121222122211111111111111111111", "positions_angstrom": [[9.522, 5.212, 6.564], [1.116, 10.161, 7.775], [8.882, 2.516, 6.557], [2.108, 9.702, 11.694], [2.77, 6.05, 5.732], [8.357, 2.969, 12.524], [8.828, 3.955, 5.78], [6.67, 3.954, 9.13], [2.35, 8.626, 5.85], [1.227, 9.735, 6.185], [5.068, 5.61, 14.09], [2.502, 6.476, 17.724], [7.623, 1.512, 6.29], [4.577, 8.039, 10.397], [9.323, 7.994, 6.504], [3.346, 4.367, 9.296], [2.025, 3.406, 5.469], [4.542, 7.228, 9.015], [2.175, 1.933, 7.52], [3.106, 0.32, 11.072], [8.345, 0.885, 10.938], [0.823, 1.726, 9.814], [2.774, 1.838, 11.54], [5.944, 7.46, 8.196], [6.15, 8.318, 6.816], [4.646, 10.446, 11.431], [3.806, 5.976, 16.842], [10.197, 7.938, 9.564], [2.934, 0.255, 9.455], [8.635, 5.38, 7.932], [1.447, 2.0, 6.063], [6.825, 9.338, 10.433], [6.23, 2.278, 11.083], [9.32, 0.745, 16.725], [8.421, 4.534, 11.957], [1.504, 2.739, 10.993], [1.71, 0.561, 5.342], [4.289, 3.107, 9.584], [3.683, 7.188, 15.73], [3.375, 7.465, 6.3], [9.518, 6.581, 5.722], [7.418, 1.69, 12.056], [7.717, 8.217, 6.396], [4.265, 5.72, 9.668], [3.365, 7.484, 7.925], [2.111, 4.739, 6.446], [2.026, 9.474, 13.332], [8.258, 4.146, 8.907], [6.875, 0.624, 7.456], [3.033, 4.495, 7.741], [9.944, 7.774, 8.01], [1.689, 0.411, 13.951], [0.696, 3.278, 12.24], [5.924, 9.937, 6.909], [8.842, 2.826, 8.155], [9.427, 9.177, 10.162], [4.935, 7.755, 5.845], [0.576, 4.932, 6.944], [10.242, 9.147, 5.816], [9.432, 5.235, 13.022], [8.135, 10.153, 9.94], [5.815, 2.662, 9.585], [5.98, 1.523, 8.449], [1.025, 8.222, 13.676], [5.488, 9.088, 11.316], [8.875, 4.46, 10.378], [1.505, 5.736, 14.61], [1.67, 0.915, 8.672], [10.326, 1.927, 6.186], [8.086, 10.448, 8.302], [2.015, 4.063, 10.135], [5.686, 8.166, 12.622], [8.746, 2.007, 17.627], [1.379, 1.814, 17.28], [1.43, 4.554, 23.654], [1.815, 10.164, 18.289], [8.435, 5.999, 22.123], [3.651, 8.928, 18.708], [1.911, 9.638, 16.377], [10.339, 7.178, 19.423], [1.274, 8.619, 19.504], [1.469, 1.046, 19.921], [6.678, 2.163, 21.648], [10.127, 1.884, 19.324], [1.424, 2.11, 23.591], [5.306, 9.765, 16.097], [3.179, 3.406, 23.23], [5.277, 5.942, 17.392], [6.68, 3.413, 23.234], [4.976, 3.326, 19.734], [4.933, 9.804, 23.65], [3.399, 2.25, 19.508], [10.177, 7.406, 21.632], [5.296, 10.024, 18.2], [7.48, 3.478, 15.594], [1.363, 6.089, 20.024], [8.587, 4.065, 17.254], [2.536, 1.138, 15.604], [6.683, 10.133, 21.837], [8.436, 9.811, 23.648], [6.617, 6.195, 18.915], [3.183, 4.877, 21.838], [10.187, 7.538, 17.401], [6.615, 2.28, 19.472], [10.18, 10.132, 21.826], [7.304, 4.128, 18.89], [3.178, 2.156, 21.642], [6.207, 1.296, 17.749], [4.933, 0.747, 22.128], [10.183, 8.66, 23.216], [1.431, 0.744, 22.115], [10.172, 2.16, 21.636], [1.726, 2.946, 15.043], [4.266, 1.919, 15.079], [8.494, 6.438, 19.844], [8.431, 2.118, 23.6], [4.933, 5.995, 22.127], [0.494, 7.005, 10.478], [3.185, 8.658, 23.22], [6.693, 7.411, 21.641], [3.187, 7.404, 21.638], [3.185, 10.129, 21.83], [4.927, 4.556, 23.658], [6.622, 8.306, 18.35], [6.976, 7.617, 15.051], [1.433, 7.363, 23.586], [5.106, 0.693, 19.99], [1.409, 3.779, 17.124], [5.068, 8.298, 14.785], [8.443, 7.367, 23.598], [6.682, 4.884, 21.844], [3.531, 0.827, 17.909], [8.431, 0.751, 22.122], [1.432, 5.99, 22.119], [3.058, 7.248, 19.573], [4.926, 2.113, 23.604], [7.837, 5.952, 17.045], [4.938, 7.364, 23.596], [8.432, 4.561, 23.655], [10.182, 4.877, 21.834], [4.849, 6.332, 19.967], [6.688, 8.661, 23.226], [10.179, 3.407, 23.226], [1.434, 9.804, 23.641], [7.106, 5.47, 14.685], [3.303, 4.527, 16.349], [10.227, 3.084, 14.227], [6.339, 1.385, 15.469], [10.187, 4.328, 16.054], [3.513, 9.071, 13.822], [6.972, 5.218, 12.189], [8.13, 10.232, 16.336], [1.42, 7.544, 15.865], [6.915, 0.931, 13.338], [4.974, 6.117, 12.047], [8.093, 8.154, 16.787], [0.981, 6.236, 12.638], [10.26, 3.765, 18.598], [3.155, 4.382, 14.223], [2.989, 5.519, 12.335], [9.892, 1.351, 15.359], [8.392, 1.223, 20.047], [10.217, 0.101, 18.002], [2.421, 3.746, 18.833]]}, "structure_after_r2SCAN": {"cell_angstrom": [10.5, 10.5, 29.0], "elements": "Si O Si O O O O O O Si O O O O Si Si O Si O Si O O O O Si O Si Si O O Si O O Si Si Si O O O Si O Si O O O Si Si Si Si O O O O O O O O O O O Si Si O O Si O O Si O O O O O O O Hf Hf O O Hf O O O Hf O O Hf O Hf O O Hf O Hf O O Hf Hf O O Hf O O Hf O O O O Hf Hf Hf O O O O O Hf O Hf O O O O O O O O Hf Hf O O O Hf Hf Hf O O O O O O Hf Hf O Gd O Lu Gd O O O O Lu O Lu Lu Lu O Lu O O O O O", "tags": "00010100001101010001111001111001111101100101001000011001000111011110001111212111112121212121211111221211212122221112212222211211122122121222122211111111111111111111", "positions_angstrom": [[9.522, 5.212, 6.564], [1.116, 10.161, 7.775], [8.882, 2.516, 6.557], [2.027, 9.705, 11.551], [2.77, 6.05, 5.732], [8.287, 2.981, 12.478], [8.828, 3.955, 5.78], [6.67, 3.954, 9.13], [2.35, 8.626, 5.85], [1.227, 9.735, 6.185], [5.096, 5.158, 13.886], [2.558, 6.463, 17.422], [7.623, 1.512, 6.29], [4.526, 8.086, 10.348], [9.323, 7.994, 6.504], [3.336, 4.372, 9.298], [2.025, 3.406, 5.469], [4.542, 7.228, 9.015], [2.175, 1.933, 7.52], [3.081, 0.331, 11.045], [8.361, 0.914, 10.866], [0.788, 1.704, 9.793], [2.731, 1.854, 11.516], [5.944, 7.46, 8.196], [6.15, 8.318, 6.816], [4.609, 10.449, 11.429], [3.837, 5.879, 16.549], [10.198, 7.91, 9.573], [2.97, 0.305, 9.419], [8.635, 5.38, 7.932], [1.447, 2.0, 6.063], [6.793, 9.364, 10.425], [6.199, 2.254, 11.061], [9.222, 0.68, 16.507], [8.393, 4.543, 11.883], [1.464, 2.744, 10.944], [1.71, 0.561, 5.342], [4.279, 3.117, 9.574], [3.763, 7.073, 15.401], [3.375, 7.465, 6.3], [9.518, 6.581, 5.722], [7.409, 1.666, 11.996], [7.717, 8.217, 6.396], [4.268, 5.72, 9.652], [3.365, 7.484, 7.925], [2.111, 4.739, 6.446], [1.938, 9.415, 13.185], [8.258, 4.146, 8.907], [6.875, 0.624, 7.456], [3.033, 4.495, 7.741], [9.944, 7.774, 8.01], [1.566, 0.341, 13.812], [0.643, 3.336, 12.159], [5.924, 9.937, 6.909], [8.842, 2.826, 8.155], [9.389, 9.129, 10.159], [4.935, 7.755, 5.845], [0.576, 4.932, 6.944], [10.242, 9.147, 5.816], [9.372, 5.235, 12.972], [8.127, 10.138, 9.934], [5.8, 2.666, 9.574], [5.98, 1.523, 8.449], [1.034, 8.093, 13.502], [5.448, 9.087, 11.295], [8.939, 4.424, 10.341], [1.522, 5.615, 14.504], [1.67, 0.915, 8.672], [10.326, 1.927, 6.186], [8.086, 10.448, 8.302], [1.966, 4.041, 10.052], [5.641, 8.106, 12.56], [8.712, 1.976, 17.398], [1.286, 1.738, 17.053], [1.365, 4.507, 23.348], [1.747, 10.109, 18.038], [8.37, 5.952, 21.818], [3.596, 8.924, 18.465], [1.885, 9.535, 16.148], [10.287, 7.146, 19.173], [1.226, 8.567, 19.234], [1.412, 0.98, 19.643], [6.613, 2.116, 21.342], [10.074, 1.822, 19.073], [1.358, 2.063, 23.285], [5.156, 9.884, 15.896], [3.114, 3.359, 22.924], [5.316, 5.812, 17.092], [6.615, 3.366, 22.928], [4.897, 3.28, 19.427], [4.868, 9.757, 23.344], [3.332, 2.204, 19.233], [10.112, 7.359, 21.327], [5.233, 10.01, 17.977], [7.454, 3.454, 15.462], [1.311, 6.057, 19.712], [8.563, 4.042, 17.104], [2.49, 1.067, 15.427], [6.618, 10.086, 21.531], [8.371, 9.764, 23.342], [6.552, 6.164, 18.681], [3.118, 4.83, 21.532], [10.183, 7.474, 17.138], [6.554, 2.27, 19.23], [10.115, 10.085, 21.52], [7.246, 4.105, 18.674], [3.113, 2.109, 21.336], [6.152, 1.277, 17.536], [4.868, 0.7, 21.822], [10.118, 8.613, 22.91], [1.366, 0.697, 21.809], [10.107, 2.113, 21.33], [1.63, 2.844, 14.872], [4.136, 1.989, 14.768], [8.44, 6.404, 19.554], [8.366, 2.071, 23.294], [4.868, 5.948, 21.821], [0.471, 6.943, 10.471], [3.12, 8.611, 22.914], [6.628, 7.364, 21.336], [3.122, 7.357, 21.332], [3.12, 10.082, 21.524], [4.862, 4.509, 23.352], [6.527, 8.268, 18.074], [6.852, 7.633, 14.946], [1.368, 7.316, 23.28], [5.016, 0.66, 19.713], [1.352, 3.717, 16.881], [5.02, 8.414, 14.64], [8.378, 7.32, 23.292], [6.617, 4.836, 21.538], [3.458, 0.799, 17.6], [8.366, 0.704, 21.816], [1.367, 5.943, 21.814], [2.996, 7.231, 19.291], [4.861, 2.066, 23.298], [7.854, 5.936, 16.829], [4.873, 7.317, 23.29], [8.367, 4.514, 23.349], [10.117, 4.83, 21.528], [4.774, 6.294, 19.659], [6.623, 8.614, 22.92], [10.114, 3.36, 22.92], [1.369, 9.757, 23.335], [7.111, 5.453, 14.585], [3.283, 4.422, 16.134], [10.146, 3.027, 14.114], [6.26, 1.464, 15.299], [10.122, 4.252, 15.848], [3.46, 9.101, 13.634], [6.963, 5.274, 11.952], [8.008, 10.176, 16.16], [1.41, 7.445, 15.683], [6.91, 0.82, 13.217], [4.944, 6.012, 12.017], [8.068, 8.121, 16.613], [1.003, 6.046, 12.579], [10.212, 3.711, 18.378], [3.197, 4.088, 14.051], [2.994, 5.364, 12.224], [9.744, 1.277, 15.115], [8.329, 1.163, 19.763], [10.145, 0.012, 17.745], [2.331, 3.677, 18.578]]}, "run_times": ["melt and quench of 2 cells with the learned potential PET-MAD, 64 runs (164 atoms): 4,223 to 5,994 s each on 4 vCPUs (AMD EPYC).", "r²SCAN relaxation in VASP, 128 runs (164 atoms): 2,207 to 19,687 s each on 16 vCPUs (AMD EPYC, Intel Xeon).", "HSE06 single point in VASP, 4 runs (164 atoms): 1,446 to 2,193 s each on 16 vCPUs (AMD EPYC)."]}